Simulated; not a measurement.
{"formula": "FrRb2Au3", "space_group": "P4/mmm", "property": "refractive index and optical absorption", "method": {"name": "r²SCAN by independent particles, moved to HSE06's gap, without excitons, local fields, phonons or spin–orbit coupling", "program": "dft", "known_error": "In our tests on 54 crystals with direct gaps over 1.2 eV, it missed the refractive index measured below the gap by 3% on average, while Abbe numbers were about a quarter too high, and absorption near the edge was often only half the measured."}, "notes": ["If p, d or f levels of Au form a band edge, spin–orbit coupling mixes them, which can brighten a weak or forbidden transition, though not one that parity forbids.", "The remaining notes are on the crystal's structure and ground state.", "Nearly all the compounds of Fr from which the hull is built are copies of like elements' compounds, so a missing competing phase is likelier than usual.", "In an intermetallic compound, boride, carbide or silicide of a transition metal, the gap in r²SCAN can be too wide as well as too narrow."], "caution": "Some of these results are doubtful; see the notes after them.", "structure": {"cell": {"a": 4.187, "c": 12.474}, "sites": [["Fr", "1a", 0, 0, 0], ["Rb", "2g", 0, 0, 0.3396], ["Au", "1d", 0.5, 0.5, 0.5], ["Au", "2h", 0.5, 0.5, 0.183]], "relaxed_in": "r²SCAN", "starting_structure": "a guess, made by putting other elements into another crystal's structure, with its cell estimated from like compounds, by learned potentials and a fit to DFT's volumes"}, "values": {"refractive_index_at_long_wavelengths": 2.5, "electronic_permittivity": 6.24, "refractive_index_at_589_nm": 3.13, "refractive_index_at_589_nm_by_polarisation": {"across c": 3.06, "along c": 3.27}, "birefringence_at_long_wavelengths": 0.049, "birefringence_at_589_nm": 0.211, "abbe_number": null, "onset_of_direct_absorption_at_1_per_μm_eV": 1.94, "onset_above_band_gap_eV": 1.38, "onset_of_direct_absorption_at_10_per_μm_eV": 2.25, "direct_absorption_at_589_nm_per_μm": 5.5, "efficiency_of_an_ideal_solar_cell_0.5_μm_thick_by_direct_absorption_percent": 4.1}, "ground_state": {"method": "r²SCAN", "program": "dft", "energy_above_hull_meV_per_atom": 21, "magnetic_order": "none"}, "notes_on_the_results": {"notes": ["Every transition is moved up by 0.04 eV, which makes the least direct gap 1.80 eV, as in HSE06. The band gap in HSE06 is 0.56 eV, and without phonons nothing is absorbed between the two.", "The transition across r²SCAN's least direct gap, at X, is weak: its Kane energy 2|p|²/m is 0.80 eV, as a mean over polarisations (1.2 across c and 0.00 along c). The first transition at that point whose mean Kane energy is 1 eV or more lies 0.41 eV higher.", "The polarisations' onsets lie close together: their spread, from where one reaches 1 per μm to where all do, is 0.08 eV.", "Up to 9 eV, the mean ε₂, smoothed by 0.1 eV, has peaks of 9.9 at 3.6 eV and 2.2 at 8.0 eV.", "Light of 589 nm lies above the direct gap, so the index there is the real part of a complex one, which we haven't tested and which can change fast with the wavelength. The mean index rises by 0.1156 from 656 to 486 nm, for an Abbe number of 18.5, which doesn't count, since the crystal absorbs at or near those wavelengths.", "Sunlight (AM1.5G) offers 64.4 mA/cm² above the band gap of 0.56 eV, of which a film 500 nm thick on a mirror, with no reflection at its front, absorbs 17.2 by direct transitions. With only the radiative loss of a perfect absorber with that gap, a film's efficiency would be 4.1%. With so indirect a gap a real film also absorbs with a phonon's help, as silicon does, and could be far more efficient.", "Spin–orbit coupling, which is left out, narrows the least direct gap by 0.38 eV, and may move the onsets by as much. The absorption at 589 nm could then be much stronger. A solar cell's efficiency could be far from this one.", "The onsets share the error of HSE06's gap. In our tests on 27 semiconductors to which it gave under 1 eV, HSE06 missed the measured gap by 0.2 eV on average."]}, "run_times": {"this_property": ["HSE06 single point with band energies (6 atoms, 147 k-points, bands at 4 k-points): 56 s on 32 vCPUs (Intel Xeon).", "r²SCAN single point with independent-particle optics, 2 runs (6 atoms, 100 k-points): 24 s (1 k-point for the optics, 14 empty bands) and 3.7 min (38 empty bands, k·p interpolation between the k-points) on 4 vCPUs (Intel Xeon).", "Together these used 46 vCPU-minutes."]}}